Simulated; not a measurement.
{"formula": "Sn5(PO4)6", "space_group": "R-3", "property": "band gap under pressure", "method": {"name": "r²SCAN, from cells of slightly less and more volume with the shape and atoms relaxed, at 0 K", "program": "dft", "known_error": "In our tests of r²SCAN on nine mostly stiff crystals without moments, the gap's dE/d ln V was on average 1.0 eV from the measured one and its dE/dP 7 meV per GPa, though a soft crystal's error per GPa can be many times that."}, "notes": ["The slopes leave out spin–orbit coupling, which can change them.", "The remaining notes are on the crystal's structure and ground state.", "The gap in r²SCAN is typically 20 to 30% too narrow, by our tests."], "caution": "Some of these results are doubtful; see the notes after them.", "values": {"gap_slope_with_pressure_meV_per_GPa": null, "gap_slope_with_log_volume_eV": null, "least_direct_gap_slope_with_log_volume_eV": null, "hydrostatic_bulk_modulus_GPa": 66.1}, "structure": {"cell": {"a": 8.372, "c": 23.196}, "sites": [["Sn", "3a", 0, 0, 0], ["Sn", "6c", 0, 0, 0.1482], ["Sn", "6c", 0, 0, 0.3499], ["P", "18f", 0.0015, 0.2896, 0.7487], ["O", "18f", 0.0082, 0.8012, 0.1935], ["O", "18f", 0.0318, 0.1978, 0.0884], ["O", "18f", 0.0825, 0.225, 0.3999], ["O", "18f", 0.0874, 0.2294, 0.7008]], "relaxed_in": "r²SCAN", "starting_structure": "a guess, made by putting other elements into another crystal's structure, and relaxing or resizing it with learned potentials"}, "ground_state": {"method": "r²SCAN", "program": "dft", "energy_above_hull_meV_per_atom": 0, "band_gap_eV": 4.4, "band_gap_with_spin_orbit_eV": 4.4, "magnetic_order": "none"}, "notes_on_the_results": {"notes": ["With 2% less and more volume (steps of 0.02 in ln V), and the shape and atoms relaxed, the pressure changes by +1.35 and −1.30 GPa, which is a bulk modulus of 66.1 GPa. Each 1% of volume changes a by 0.47% and c by 0.06%.", "The r²SCAN gap changes by +60 meV when squeezed and by −76 meV when stretched. Those make no single slope. The squeezed side alone gives a dE/d ln V of −2.98 eV and the stretched side −3.82, and neither counts as a result.", "The least direct gap changes by +54 meV when squeezed and by −72 meV when stretched. Those make no single slope. The squeezed side alone gives a dE/d ln V of −2.71 eV and the stretched side −3.60, and neither counts as a result."]}, "run_times": {"this_property": ["r²SCAN relaxation in a fixed cell, 5 runs (35 atoms, 98 k-points): from 14 s (1 step) to 36 s (6 steps) on 16 vCPUs (AMD EPYC), summing to 2.0 min.", "r²SCAN single point with band energies, 3 runs (35 atoms, 25 k-points, bands at 31 k-points): 11 to 14 s each on 16 vCPUs (AMD EPYC), summing to 38 s.", "Together these used 43 vCPU-minutes."]}}